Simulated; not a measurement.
{"formula": "SiC", "space_group": "P3m1", "property": "infrared spectrum", "method": {"name": "r²SCAN, from the harmonic vibrations at Γ and the Born charges", "program": "dft", "known_error": "In our tests of r²SCAN on 200 measured infrared and Raman lines of 41 crystals, half of the frequencies were within 1.6% and nine in ten within 7%, soft ones worst, but no intensity was compared with a measurement."}, "notes": ["By symmetry, the optical modes are 37A1 + 37E, seen in both Raman and infrared spectra.", "Only a few kinds of bond are examined in naming a mode's motion, so it may also stretch others.", "The lines are at their harmonic, transverse frequencies. Stability away from Γ wasn't calculated. Intensities are areas, averaged over directions and for a mole of the formula as it's written. A relative one has the largest as 100. Brackets give the direction of the field that is absorbed. Only the main shares of the kinetic energy are given.", "The remaining notes are on the crystal's structure and ground state.", "The gap in r²SCAN is typically 20 to 30% too narrow, by our tests."], "structure": {"cell": {"a": 3.078, "c": 47.85}, "sites": [["Si", "1a", 0, 0, 0], ["Si", "1a", 0, 0, 0.1053], ["Si", "1a", 0, 0, 0.2106], ["Si", "1a", 0, 0, 0.3159], ["Si", "1a", 0, 0, 0.5264], ["Si", "1a", 0, 0, 0.6842], ["Si", "1a", 0, 0, 0.8947], ["Si", "1b", "1/3", "2/3", 0.0527], ["Si", "1b", "1/3", "2/3", 0.2632], ["Si", "1b", "1/3", "2/3", 0.4211], ["Si", "1b", "1/3", "2/3", 0.6316], ["Si", "1b", "1/3", "2/3", 0.7368], ["Si", "1b", "1/3", "2/3", 0.8421], ["Si", "1c", "2/3", "1/3", 0.1579], ["Si", "1c", "2/3", "1/3", 0.3684], ["Si", "1c", "2/3", "1/3", 0.4737], ["Si", "1c", "2/3", "1/3", 0.579], ["Si", "1c", "2/3", "1/3", 0.7895], ["Si", "1c", "2/3", "1/3", 0.9474], ["C", "1a", 0, 0, 0.0395], ["C", "1a", 0, 0, 0.1447], ["C", "1a", 0, 0, 0.25], ["C", "1a", 0, 0, 0.3553], ["C", "1a", 0, 0, 0.5659], ["C", "1a", 0, 0, 0.7238], ["C", "1a", 0, 0, 0.9342], ["C", "1b", "1/3", "2/3", 0.0922], ["C", "1b", "1/3", "2/3", 0.3028], ["C", "1b", "1/3", "2/3", 0.4607], ["C", "1b", "1/3", "2/3", 0.671], ["C", "1b", "1/3", "2/3", 0.7763], ["C", "1b", "1/3", "2/3", 0.8816], ["C", "1c", "2/3", "1/3", 0.1975], ["C", "1c", "2/3", "1/3", 0.4079], ["C", "1c", "2/3", "1/3", 0.5132], ["C", "1c", "2/3", "1/3", 0.6185], ["C", "1c", "2/3", "1/3", 0.8291], ["C", "1c", "2/3", "1/3", 0.987]], "relaxed_in": "r²SCAN", "starting_structure": "a measured one from the Crystallography Open Database"}, "values": {"infrared_active_lines": 74, "strongest_line_cm-1": 800, "its_intensity_km_per_mol": 1649, "total_intensity_km_per_mol": 2590, "highest_polar_longitudinal_frequency_cm-1": 978, "lines": [{"frequency_cm-1": 51, "symmetry": "E (⊥ c)", "relative_intensity": 0, "raman_active": true, "kinetic_energy": "Si 70%, C 30%"}, {"frequency_cm-1": 51, "symmetry": "E (⊥ c)", "relative_intensity": 0, "raman_active": true, "kinetic_energy": "Si 70%, C 30%"}, {"frequency_cm-1": 93, "symmetry": "A1 (∥ c)", "relative_intensity": 0, "raman_active": true, "kinetic_energy": "Si 70%, C 30%"}, {"frequency_cm-1": 93, "symmetry": "A1 (∥ c)", "relative_intensity": 0, "raman_active": true, "kinetic_energy": "Si 70%, C 30%"}, {"frequency_cm-1": 98, "symmetry": "E (⊥ c)", "relative_intensity": 0, "raman_active": true, "kinetic_energy": "Si 71%, C 29%"}, {"frequency_cm-1": 99, "symmetry": "E (⊥ c)", "relative_intensity": 0, "raman_active": true, "kinetic_energy": "Si 71%, C 29%"}, {"frequency_cm-1": 142, "symmetry": "E (⊥ c)", "relative_intensity": 0, "raman_active": true, "kinetic_energy": "Si 71%, C 29%"}, {"frequency_cm-1": 142, "symmetry": "E (⊥ c)", "relative_intensity": 0, "raman_active": true, "kinetic_energy": "Si 71%, C 29%"}, {"frequency_cm-1": 178, "symmetry": "E (⊥ c)", "relative_intensity": 0, "raman_active": true, "kinetic_energy": "Si 72%, C 28%"}, {"frequency_cm-1": 182, "symmetry": "E (⊥ c)", "relative_intensity": 0, "raman_active": true, "kinetic_energy": "Si 72%, C 28%"}, {"frequency_cm-1": 184, "symmetry": "A1 (∥ c)", "relative_intensity": 0, "raman_active": true, "kinetic_energy": "Si 71%, C 29%"}, {"frequency_cm-1": 184, "symmetry": "A1 (∥ c)", "relative_intensity": 0, "raman_active": true, "kinetic_energy": "Si 71%, C 29%"}, {"frequency_cm-1": 210, "symmetry": "E (⊥ c)", "relative_intensity": 0, "raman_active": true, "kinetic_energy": "Si 73%, C 27%"}, {"frequency_cm-1": 211, "symmetry": "E (⊥ c)", "relative_intensity": 0, "raman_active": true, "kinetic_energy": "Si 73%, C 27%"}, {"frequency_cm-1": 234, "symmetry": "E (⊥ c)", "relative_intensity": 0, "raman_active": true, "kinetic_energy": "Si 73%, C 27%"}, {"frequency_cm-1": 236, "symmetry": "E (⊥ c)", "relative_intensity": 0, "raman_active": true, "kinetic_energy": "Si 74%, C 26%"}, {"frequency_cm-1": 253, "symmetry": "E (⊥ c)", "relative_intensity": 0, "raman_active": true, "kinetic_energy": "Si 74%, C 26%"}, {"frequency_cm-1": 253, "symmetry": "E (⊥ c)", "relative_intensity": 0, "raman_active": true, "kinetic_energy": "Si 74%, C 26%"}, {"frequency_cm-1": 265, "symmetry": "E (⊥ c)", "relative_intensity": 0, "raman_active": true, "kinetic_energy": "Si 74%, C 26%"}, {"frequency_cm-1": 265, "symmetry": "E (⊥ c)", "relative_intensity": 0, "raman_active": true, "kinetic_energy": "Si 75%, C 25%"}, {"frequency_cm-1": 271, "symmetry": "A1 (∥ c)", "relative_intensity": 0, "raman_active": true, "kinetic_energy": "Si 72%, C 28%"}, {"frequency_cm-1": 271, "symmetry": "E (⊥ c)", "relative_intensity": 0, "raman_active": true, "kinetic_energy": "Si 75%, C 25%"}, {"frequency_cm-1": 271, "symmetry": "E (⊥ c)", "relative_intensity": 0, "raman_active": true, "kinetic_energy": "Si 75%, C 25%"}, {"frequency_cm-1": 271, "symmetry": "A1 (∥ c)", "relative_intensity": 0, "raman_active": true, "kinetic_energy": "Si 72%, C 28%"}, {"frequency_cm-1": 351, "symmetry": "A1 (∥ c)", "relative_intensity": 0, "raman_active": true, "kinetic_energy": "Si 74%, C 26%"}, {"frequency_cm-1": 354, "symmetry": "A1 (∥ c)", "relative_intensity": 0, "raman_active": true, "kinetic_energy": "Si 74%, C 26%"}, {"frequency_cm-1": 425, "symmetry": "A1 (∥ c)", "relative_intensity": 0, "raman_active": true, "kinetic_energy": "Si 77%, C 23%"}, {"frequency_cm-1": 427, "symmetry": "A1 (∥ c)", "relative_intensity": 0, "raman_active": true, "kinetic_energy": "Si 76%, C 24%"}, {"frequency_cm-1": 491, "symmetry": "A1 (∥ c)", "relative_intensity": 0, "raman_active": true, "kinetic_energy": "Si 81%, C 19%"}, {"frequency_cm-1": 494, "symmetry": "A1 (∥ c)", "relative_intensity": 0, "raman_active": true, "kinetic_energy": "Si 80%, C 20%"}, {"frequency_cm-1": 547, "symmetry": "A1 (∥ c)", "relative_intensity": 0, "raman_active": true, "kinetic_energy": "Si 86%"}, {"frequency_cm-1": 547, "symmetry": "A1 (∥ c)", "relative_intensity": 0, "raman_active": true, "kinetic_energy": "Si 86%"}, {"frequency_cm-1": 588, "symmetry": "A1 (∥ c)", "relative_intensity": 0, "raman_active": true, "kinetic_energy": "Si 93%"}, {"frequency_cm-1": 589, "symmetry": "A1 (∥ c)", "relative_intensity": 0, "raman_active": true, "kinetic_energy": "Si 93%"}, {"frequency_cm-1": 612, "symmetry": "A1 (∥ c)", "relative_intensity": 0, "raman_active": true, "kinetic_energy": "Si 99%"}, {"frequency_cm-1": 612, "symmetry": "A1 (∥ c)", "relative_intensity": 0, "raman_active": true, "kinetic_energy": "Si 99%"}, {"frequency_cm-1": 769, "symmetry": "E (⊥ c)", "relative_intensity": 0, "raman_active": true, "kinetic_energy": "C 75%, Si 25%", "motion": "stretches Si–C"}, {"frequency_cm-1": 769, "symmetry": "E (⊥ c)", "relative_intensity": 0, "raman_active": true, "kinetic_energy": "C 75%, Si 25%", "motion": "stretches Si–C"}, {"frequency_cm-1": 770, "symmetry": "E (⊥ c)", "relative_intensity": 0, "raman_active": true, "kinetic_energy": "C 74%, Si 26%", "motion": "stretches Si–C"}, {"frequency_cm-1": 771, "symmetry": "E (⊥ c)", "relative_intensity": 0, "raman_active": true, "kinetic_energy": "C 74%, Si 26%", "motion": "stretches Si–C"}, {"frequency_cm-1": 773, "symmetry": "E (⊥ c)", "relative_intensity": 0, "raman_active": true, "kinetic_energy": "C 74%, Si 26%", "motion": "stretches Si–C"}, {"frequency_cm-1": 773, "symmetry": "E (⊥ c)", "relative_intensity": 0, "raman_active": true, "kinetic_energy": "C 74%, Si 26%", "motion": "stretches Si–C"}, {"frequency_cm-1": 775, "symmetry": "E (⊥ c)", "relative_intensity": 0, "raman_active": true, "kinetic_energy": "C 73%, Si 27%", "motion": "stretches Si–C"}, {"frequency_cm-1": 777, "symmetry": "E (⊥ c)", "relative_intensity": 0, "raman_active": true, "kinetic_energy": "C 73%, Si 27%", "motion": "stretches Si–C"}, {"frequency_cm-1": 784, "symmetry": "E (⊥ c)", "relative_intensity": 0, "raman_active": true, "kinetic_energy": "C 73%, Si 27%", "motion": "stretches Si–C"}, {"frequency_cm-1": 785, "symmetry": "E (⊥ c)", "relative_intensity": 0, "raman_active": true, "kinetic_energy": "C 73%, Si 27%", "motion": "stretches Si–C"}, {"frequency_cm-1": 787, "symmetry": "E (⊥ c)", "relative_intensity": 0, "raman_active": true, "kinetic_energy": "C 72%, Si 28%", "motion": "stretches Si–C"}, {"frequency_cm-1": 788, "symmetry": "A1 (∥ c)", "relative_intensity": 54, "raman_active": true, "kinetic_energy": "C 70%, Si 30%", "motion": "stretches Si–C"}, {"frequency_cm-1": 789, "symmetry": "E (⊥ c)", "relative_intensity": 0, "raman_active": true, "kinetic_energy": "C 72%, Si 28%", "motion": "stretches Si–C"}, {"frequency_cm-1": 793, "symmetry": "E (⊥ c)", "relative_intensity": 0, "raman_active": true, "kinetic_energy": "C 72%, Si 28%", "motion": "stretches Si–C"}, {"frequency_cm-1": 793, "symmetry": "E (⊥ c)", "relative_intensity": 0, "raman_active": true, "kinetic_energy": "C 72%, Si 28%", "motion": "stretches Si–C"}, {"frequency_cm-1": 797, "symmetry": "E (⊥ c)", "relative_intensity": 0, "raman_active": true, "kinetic_energy": "C 71%, Si 29%", "motion": "stretches Si–C"}, {"frequency_cm-1": 797, "symmetry": "E (⊥ c)", "relative_intensity": 0, "raman_active": true, "kinetic_energy": "C 71%, Si 29%", "motion": "stretches Si–C"}, {"frequency_cm-1": 799, "symmetry": "E (⊥ c)", "relative_intensity": 2, "raman_active": true, "kinetic_energy": "C 70%, Si 30%", "motion": "stretches Si–C"}, {"frequency_cm-1": 800, "symmetry": "E (⊥ c)", "relative_intensity": 0, "raman_active": true, "kinetic_energy": "C 70%, Si 30%", "motion": "stretches Si–C"}, {"frequency_cm-1": 800, "symmetry": "E (⊥ c)", "relative_intensity": 100, "raman_active": true, "kinetic_energy": "C 70%, Si 30%", "motion": "stretches Si–C"}, {"frequency_cm-1": 846, "symmetry": "A1 (∥ c)", "relative_intensity": 0, "raman_active": true, "kinetic_energy": "C 99%", "motion": "stretches Si–C"}, {"frequency_cm-1": 847, "symmetry": "A1 (∥ c)", "relative_intensity": 0, "raman_active": true, "kinetic_energy": "C 99%", "motion": "stretches Si–C"}, {"frequency_cm-1": 859, "symmetry": "A1 (∥ c)", "relative_intensity": 0, "raman_active": true, "kinetic_energy": "C 93%", "motion": "stretches Si–C"}, {"frequency_cm-1": 859, "symmetry": "A1 (∥ c)", "relative_intensity": 0, "raman_active": true, "kinetic_energy": "C 93%", "motion": "stretches Si–C"}, {"frequency_cm-1": 878, "symmetry": "A1 (∥ c)", "relative_intensity": 0, "raman_active": true, "kinetic_energy": "C 86%", "motion": "stretches Si–C"}, {"frequency_cm-1": 878, "symmetry": "A1 (∥ c)", "relative_intensity": 0, "raman_active": true, "kinetic_energy": "C 86%", "motion": "stretches Si–C"}, {"frequency_cm-1": 899, "symmetry": "A1 (∥ c)", "relative_intensity": 0, "raman_active": true, "kinetic_energy": "C 80%, Si 20%", "motion": "stretches Si–C"}, {"frequency_cm-1": 901, "symmetry": "A1 (∥ c)", "relative_intensity": 0, "raman_active": true, "kinetic_energy": "C 80%, Si 20%", "motion": "stretches Si–C"}, {"frequency_cm-1": 920, "symmetry": "A1 (∥ c)", "relative_intensity": 0, "raman_active": true, "kinetic_energy": "C 77%, Si 23%", "motion": "stretches Si–C"}, {"frequency_cm-1": 922, "symmetry": "A1 (∥ c)", "relative_intensity": 0, "raman_active": true, "kinetic_energy": "C 77%, Si 23%", "motion": "stretches Si–C"}, {"frequency_cm-1": 936, "symmetry": "A1 (∥ c)", "relative_intensity": 0, "raman_active": true, "kinetic_energy": "C 74%, Si 26%", "motion": "stretches Si–C"}, {"frequency_cm-1": 941, "symmetry": "A1 (∥ c)", "relative_intensity": 0, "raman_active": true, "kinetic_energy": "C 74%, Si 26%", "motion": "stretches Si–C"}, {"frequency_cm-1": 953, "symmetry": "A1 (∥ c)", "relative_intensity": 0, "raman_active": true, "kinetic_energy": "C 72%, Si 28%", "motion": "stretches Si–C"}, {"frequency_cm-1": 954, "symmetry": "A1 (∥ c)", "relative_intensity": 0, "raman_active": true, "kinetic_energy": "C 72%, Si 28%", "motion": "stretches Si–C"}, {"frequency_cm-1": 963, "symmetry": "A1 (∥ c)", "relative_intensity": 0, "raman_active": true, "kinetic_energy": "C 71%, Si 29%", "motion": "stretches Si–C"}, {"frequency_cm-1": 965, "symmetry": "A1 (∥ c)", "relative_intensity": 0, "raman_active": true, "kinetic_energy": "C 71%, Si 29%", "motion": "stretches Si–C"}, {"frequency_cm-1": 970, "symmetry": "A1 (∥ c)", "relative_intensity": 0, "raman_active": true, "kinetic_energy": "C 70%, Si 30%", "motion": "stretches Si–C"}, {"frequency_cm-1": 970, "symmetry": "A1 (∥ c)", "relative_intensity": 0, "raman_active": true, "kinetic_energy": "C 70%, Si 30%", "motion": "stretches Si–C"}]}, "measured": ["Measured on SiC (zincblende, F-43m): zone-centre LO phonon 962 cm⁻¹ (298 K).", "Measured on SiC (β, F-43m): zone-centre LO phonon 970 cm⁻¹.", "Measured on SiC (cubic, F-43m): zone-centre LO phonon 972 cm⁻¹."], "ground_state": {"method": "r²SCAN", "program": "dft", "energy_above_hull_meV_per_atom": 0, "magnetic_order": "none"}, "notes_on_the_results": {"notes": ["The Born charges, as means over directions and each element's atoms, are 2.73 for Si and −2.73 for C."]}, "run_times": {"this_property": ["r²SCAN DFPT Γ-point phonons, permittivity and Born charges with their ground state (38 atoms, 64 k-points, further k-points of its own for the field's response): 2.7 min on 16 vCPUs (AMD EPYC)."]}}